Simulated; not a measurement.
{"formula": "EuYTl2", "space_group": "P4/mmm", "property": "plasma frequency and Fermi velocity", "method": {"name": "r²SCAN", "program": "The DFT code and BoltzTraP2 26.3.1", "known_error": "In our tests on 28 metals, its plasma frequencies missed the measured ones by 13% in the median and were mostly too high, most of all in the magnets Fe and FeSn, at 1.7 and 2.6 times the measured."}, "notes": ["BoltzTraP2 interpolated the bands from 175 irreducible k-points. The sums over the Fermi surface are at 300 K, without spin–orbit coupling. The plasma frequency is Drude's, unscreened. All electrons are taken to have one mean free path λ, which isn't calculated. Correlations that make electrons heavier are left out.", "These are the figures of the magnetic order that is given, and can change much with that order.", "The remaining notes are on the crystal's structure and ground state.", "r²SCAN puts Eu's filled 4f levels too high, which narrows the gap of a compound of divalent Eu or closes it, and its volume can be 5% too small.", "r²SCAN can choose the wrong magnetic order in a metal."], "caution": "The crystal's structure or ground state is in some doubt; see the notes after the results.", "values": {"plasma_frequency_eV": 4.21, "rms_fermi_velocity_1e5_m_per_s": 5.63, "resistivity_times_mean_free_path_1e-16_ohm_m2": 17.0, "lowest_plasma_frequency_eV": 3.72, "highest_plasma_frequency_eV": 4.44, "resistivity_times_mean_free_path_along_best_axis_1e-16_ohm_m2": 15.4, "resistivity_times_mean_free_path_along_worst_axis_1e-16_ohm_m2": 21.3, "spin_polarisation_of_current_percent": -21}, "structure": {"cell": {"a": 3.87, "c": 7.733}, "sites": [["Eu", "1a", 0, 0, 0], ["Y", "1b", 0, 0, 0.5], ["Tl", "2h", 0.5, 0.5, 0.2671]], "relaxed_in": "r²SCAN", "starting_structure": "a calculated one from the Alexandria database"}, "ground_state": {"method": "r²SCAN", "program": "dft", "energy_above_hull_meV_per_atom": 5, "magnetic_order": "ferromagnetic", "kind_of_order_is_decided_in_this_method": false}, "notes_on_the_results": {"notes": ["The plasma frequency is 4.44 eV in the ab plane and 3.72 along c, with a root mean square of 4.21.", "The resistivity times λ is 15.4 × 10⁻¹⁶ Ω m² in the ab plane and 21.3 along c, with a harmonic mean of 17.0.", "The mean plasma frequency is 2.64 eV for the majority spin and 3.28 eV for the minority spin, which add in squares. In these sums the two spins have 0.37 and 0.25 states per eV and atom, with root-mean-square velocities of 4.57 and 6.90 × 10⁵ m/s. With one relaxation time, the current's spin polarisation is 21%, in favour of the minority spin.", "The remaining notes are on the crystal's structure and ground state.", "Learned potentials relaxed some other structures of this formula and put them higher, and DFT didn't calculate them, so one may still be lower.", "The magnetic order is undecided, since the lowest states are too close to rank with confidence."]}, "run_times": {"this_property": ["r²SCAN single point with band energies, 3 runs (4 atoms, 1,728 k-points, spin-polarised): from 11 s (bands at 72 k-points) to 19 s (bands at 320 k-points) on 16 vCPUs (Intel Xeon), summing to 43 s.", "BoltzTraP2, band interpolation and Boltzmann transport, 2 runs (4 atoms, 14 bands): 28 s (72 irreducible k-points) and 32 s (175 irreducible k-points) on 4 vCPUs (Intel Xeon).", "Together these used 15 vCPU-minutes."]}}